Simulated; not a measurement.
{"material": "amorphous Hf₇₅Si₂₅ oxynitride with 16% N", "nominal_atomic_percent": {"Hf": 26.3, "N": 10.39, "O": 54.55, "Si": 8.77}, "how_its_cells_were_made": "The learned potential PET-MAD-S 1.6 cooled 6 melts of about 98 atoms (starting temperature 4400 to 4500 K) at 96 to 99 K/ps, with its pressure corrected to DFT's, to 45% of their starting temperature, and then to 300 K in a few ps. VASP, in r²SCAN+rVV10 without spin, then relaxed each glass's atoms and volume at 0 K. Springs kept the hot anions from pairing. So fast a quench leaves more disorder than a real glass has, and the composition may really crystallise or unmix.", "cell": "Number 2 of 6. One cell's values scatter about the glass's.", "atoms_in_the_cell": {"Hf": 26, "N": 10, "O": 53, "Si": 8}, "structure": {"method": "A learned potential's quench, last relaxed in r²SCAN+rVV10 by our DFT code.", "cubic_cell_side_angstrom": 10.708, "positions_angstrom": {"Hf": [[5.92, 5.53, 4.31], [6.58, 10.16, 6.69], [3.44, 6.1, 2.11], [0.76, 7.64, 10.55], [3.04, 5.83, 6.11], [3.56, 2.61, 2.07], [6.15, 0.72, 10.3], [9.03, 5.81, 1.94], [3.1, 8.6, 3.95], [8.01, 7.86, 9.35], [8.09, 2.33, 8.22], [6.27, 3.89, 0.73], [10.64, 5.2, 7.92], [8.62, 7.22, 6.4], [0.37, 6.76, 4.47], [2.71, 5.22, 9.39], [2.92, 0.97, 8.25], [0.07, 10.68, 9.5], [9.12, 1.92, 1.76], [0.99, 9.77, 6.03], [9.11, 9.2, 3.85], [6.29, 10.6, 3.02], [3.83, 9.32, 0.32], [8.73, 9.62, 0.8], [5.34, 2.96, 6.42], [1.13, 10.35, 2.04]], "N": [[10.09, 8.5, 5.53], [1.53, 9.89, 4.08], [7.4, 8.96, 2.45], [7.86, 7.11, 0.59], [4.17, 6.08, 7.89], [9.88, 8.82, 9.89], [10.18, 0.44, 0.72], [4.62, 9.96, 4.14], [6.44, 6.83, 8.52], [7.48, 1.55, 3.33]], "O": [[3.91, 1.9, 3.95], [6.92, 6.2, 2.7], [10.48, 6.26, 0.76], [5.16, 4.82, 9.99], [6.49, 0.77, 8.26], [1.43, 1.7, 9.53], [4.21, 6.67, 4.09], [9.39, 3.72, 7.95], [9.37, 2.83, 4.68], [10.23, 8.97, 2.12], [2.77, 3.53, 0.13], [5.12, 8.82, 7.06], [4.12, 0.26, 9.65], [9.3, 0.89, 8.62], [6.97, 6.57, 5.53], [2.11, 7.68, 5.71], [2.67, 6.47, 0.3], [6.75, 3.74, 4.72], [4.18, 8.24, 9.45], [1.93, 4.83, 7.41], [5.24, 2.24, 0.98], [1.86, 6.93, 3.05], [2.86, 0.39, 6.15], [2.83, 8.98, 2.02], [5.22, 10.41, 1.24], [2.4, 4.27, 2.59], [10.14, 0.74, 3.29], [1.09, 2.59, 4.08], [9.25, 7.11, 3.58], [10.14, 5.84, 6.03], [5.26, 1.0, 5.9], [9.18, 6.58, 8.25], [7.93, 8.87, 7.43], [1.23, 6.69, 8.9], [0.13, 2.95, 1.04], [1.64, 5.04, 4.89], [10.53, 4.94, 3.23], [2.37, 1.17, 1.62], [7.13, 2.64, 10.01], [4.89, 4.56, 2.19], [7.49, 1.97, 6.25], [4.45, 4.5, 5.51], [1.46, 10.21, 8.01], [0.83, 4.26, 9.59], [6.36, 4.09, 7.74], [7.09, 9.55, 10.09], [10.68, 0.8, 5.88], [8.17, 3.94, 1.53], [1.69, 9.54, 0.01], [7.66, 0.7, 1.01], [7.51, 9.95, 4.9], [5.05, 7.56, 1.46], [3.86, 2.63, 7.71]], "Si": [[1.16, 4.14, 3.64], [10.54, 1.7, 4.58], [5.66, 5.35, 8.51], [7.77, 2.46, 4.69], [1.21, 3.01, 10.56], [6.68, 7.54, 1.74], [3.98, 0.59, 4.94], [4.97, 7.66, 8.19]]}}, "density": {"method": "The volume that VASP's r²SCAN+rVV10 gave after the learned potential's quench.", "known_error": "It was 4% from the measured density (root mean square) in 45 oxide glasses and dense films.", "g_per_cm3": 7.92}, "thermal_conductivity": {"method": "Calculated by the harmonic theory of Allen and Feldman, in r²SCAN+rVV10 without spin, by our plane-wave PAW DFT code. That relaxed the cell's atoms again at its volume, to 0.003 eV/Å, and found its force constants by perturbation theory, at 500 eV and Γ. They were interpolated to 4×4×4 wavevectors, with the long-ranged forces of the Born charges. A mode's diffusivity sums its couplings to the others by the heat flux, and we gave that sum's delta function a Gaussian's standard deviation of 1.2 meV, which is four spacings of the lower half of the modes. The modes have Bose–Einstein statistics, and the structure is frozen at every temperature. Anharmonicity, the long free paths of sound waves, any electrons' heat and a film's interfaces are left out.", "known_error": "It usually reads low, and it failed its check on films. For about 55 bulk oxide glasses at room temperature, it gave a median 0.8 of the measured value, and 0.65 to 1.1 for eight in ten. About a quarter of those were measured as diffusivities, which we multiplied by our own heat capacities. For 19 oxide and nitride films the median was 0.8 too, but that range was 0.5 to 1.6, and it predicted the changes between one laboratory's films no better than assuming none. In–Zn and In–Ga–Zn oxides read 0.45 to 0.75, and no oxide of Hf or Zr could be checked. Other temperatures are nearly unchecked, and the cold values can be much lower still, as Si₃N₄'s was at 100 K.", "at_300_k_w_per_m_k": 0.738, "along_x_y_and_z_at_300_k_w_per_m_k": [0.746, 0.714, 0.753], "by_temperature_w_per_m_k": {"100 K": 0.383, "150 K": 0.513, "200 K": 0.611, "250 K": 0.684, "300 K": 0.738, "400 K": 0.809, "500 K": 0.851, "600 K": 0.877}}, "dielectric_response": {"method": "Perturbation theory in r²SCAN+rVV10 by our DFT code, on a shifted 2×2×2 mesh, with the ions' part from the harmonic modes at Γ. One soft mode can dominate that part in a cell.", "known_error": "These weren't themselves checked against measurements. In 356 oxide cells both constants were a median 2% above those of a method in VASP, whose static constant erred by about 25% against measured oxides. That one was 1.6 to 1.8 times too high for five of nine films with much La or Zr, and only 0.4 to 0.6 of the four highest measured constants, those of Nb₂O₅, SrTa₂O₆, LaLuO₃ and a bismuth borate.", "electronic_dielectric_constant": 4.27, "static_dielectric_constant": 15.5, "mean_born_charges_e": {"Hf": 4.9, "N": -2.87, "O": -2.39, "Si": 3.49}}, "run_times": ["r²SCAN+rVV10 relaxation, perturbation theory with a field and Allen–Feldman sums in our DFT code (97 atoms): 803 s on 16 vCPUs (AMD EPYC)."]}